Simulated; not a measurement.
{"material": "amorphous SiO₂/largely crystalline HfO₂ with an oxide layer of 50% C and 50% Sr", "family": "dipole layers between amorphous silica and largely crystalline hafnia", "design": {"dopant": "C", "codopant": "Sr", "share": 50}, "added_cations_1e14_per_cm2": {"C": 3.63, "Sr": 3.63}, "method": "Learned potentials made this structure. NEP89 quenched the two films, and PET-MAD relaxed them, and then, with every mass set to 25 u, melted the middle of the stack at 5000 K, held it at 3200 K for 4.5 ps, cooled it to 1400 K in 9 ps and then to 100 K, and relaxed it. r²SCAN at 500 eV (PAW, Γ point, dipole correction) then relaxed it for up to 12 steps, towards 0.12 eV/Å. Atoms tagged 0 stayed where the potentials put them, and those tagged 2 moved as one body. The undoped stacks' and crystalline oxides' values were calculated beforehand in the DFT code, with the same PAW files. A threshold shift is the vacuum step of a blank, which is the same stack with a layer of HfO₂, less this stack's. In trials with C alone, no chain of bonds joined the silica to the hafnia in 12 of 16 cells. The shift of such a cell is that of two separate faces with the oxide between them, and not of a bonded gate stack. About half of the carbon was free CO₂.", "check_against_measurements": "This method missed its check: for six elements, differences between mean shifts were 0.32 V off, where 0.25 was allowed and predicting no change gives 0.44. That supports a large change's direction, and not its size. The other quantities are unchecked. No measured shift was compared for C. Measured with Sr alone, in other stacks: the most negative of five caps of unknown dose (Kirsch et al., Applied Physics Letters, 2008), whose shifts were 0.25 to 0.6 V in size (Sivasubramani et al., VLSI Symposium 2007).", "limits": "There is no silicon channel, gate metal or fixed charge, and the layer was put at the interface by hand. The potentials have no explicit long-range electrostatics. PET-MAD's energies favour large dipoles more than r²SCAN's do, so it probably exaggerates differences between layers. The slab's free faces can set its gap. The melt's height is fixed by an assumed volume for each oxide, which the added thickness mostly repeats.", "note": "This is one small glass. Its step scatters from glass to glass by 0.6 to 1.2 V, depending on the layer, so only the mean of many is a prediction. A state's shares are as the DFT code divides it among the atoms, and another division would give other shares.", "zero_of_the_shifts": "The blank only adds HfO₂ to HfO₂, which should shift nothing, yet its vacuum step lies 0.26 ± 0.05 V from that of the stack with no layer, for an unknown cause. So the zero of these shifts is unsure by about that much, and those from the blank were mostly more negative than the measured ones.", "threshold_shift_of_all_cells_V": {"mean": -0.908, "standard_error": 0.102, "cells": 125, "mean_from_the_stack_with_no_layer": -0.639}, "r2SCAN": {"vacuum_step_hafnia_less_silica_eV": -1.127, "slab_gap_eV": 3.969, "highest_filled_state_shares": {"O": 0.95, "Si": 0.0, "Hf": 0.04, "C": 0.0, "Sr": 0.01}, "lowest_empty_state_shares": {"O": 0.39, "Si": 0.0, "Hf": 0.61, "C": 0.0, "Sr": 0.0}, "threshold_shift_V": -0.374, "largest_force_left_eV_per_angstrom": 0.072, "dopants": {"C": {"effective_coordination_number": 2.88, "oxygen_bond_angstrom": 1.28, "share_of_its_oxygens_on_Si": 0.25, "share_of_its_oxygens_on_Hf": 0.42}, "Sr": {"effective_coordination_number": 4.51, "oxygen_bond_angstrom": 2.516, "share_of_its_oxygens_on_Si": 0.28, "share_of_its_oxygens_on_Hf": 0.5}}, "Si_O_Si_bridges": 45, "oxygens_on_one_Si": 6, "O_O_bonds": 0}, "structure_from_the_learned_potentials": {"cell_angstrom": [10.5, 10.5, 30.0], "elements": "O Si O O O O Si O O O Si O O O Si O O Si O Si O Si O O O Si O Si Si O Si Si O O O O Si O O O O O Si O O O O O Si Si Si Si O O O O O O O O Si O O Si Si Si O O Si O Si O O Hf O Hf Hf Hf Hf O Hf O Hf Hf O O Hf O Hf O Hf O Hf O O Hf O O O Hf O Hf O O O O O O O O O O Hf O O O O O O O O O O O Hf Hf Hf O Hf O O Hf O O O O Hf O Hf O Hf O O O C O O C O Sr Sr O O C O O O C O O O Sr O Sr", "tags": "01010000100110100100010101110100001000111101111011010101101111101001001111221122122112121211222211111221222112212122211112221221111212111222212111111111111111111111", "positions_angstrom": [[2.121, 7.28, 5.397], [6.736, 9.255, 9.879], [10.264, 1.556, 8.132], [7.774, 2.842, 9.647], [2.691, 8.242, 7.887], [8.355, 8.876, 6.952], [4.831, 10.38, 6.281], [0.05, 10.174, 6.171], [5.563, 9.436, 11.01], [6.27, 8.581, 8.52], [0.687, 0.964, 6.909], [3.138, 7.859, 12.134], [1.488, 2.441, 10.004], [10.127, 7.461, 5.768], [2.255, 6.634, 11.263], [0.096, 8.623, 8.184], [5.405, 4.219, 6.547], [5.048, 5.49, 10.347], [1.073, 3.748, 7.737], [0.381, 2.865, 8.891], [3.674, 9.359, 5.702], [10.06, 0.434, 12.376], [3.021, 3.514, 5.874], [7.887, 8.282, 10.47], [0.8, 4.905, 5.413], [8.316, 8.655, 13.508], [6.475, 1.61, 11.477], [6.259, 3.152, 11.971], [0.868, 6.426, 5.981], [5.388, 4.019, 10.921], [1.425, 3.586, 6.162], [3.498, 0.993, 8.504], [4.831, 1.484, 5.807], [4.603, 10.494, 7.873], [1.374, 5.804, 12.233], [6.742, 6.724, 6.79], [9.913, 8.779, 6.722], [4.023, 2.496, 8.106], [3.264, 0.684, 10.083], [3.046, 2.249, 12.203], [8.428, 8.478, 15.09], [9.978, 3.837, 9.844], [6.857, 8.356, 7.034], [3.504, 5.815, 10.609], [3.329, 2.137, 14.796], [8.328, 5.676, 10.389], [7.794, 3.786, 11.994], [1.055, 6.288, 7.6], [4.105, 1.882, 13.441], [8.518, 4.067, 10.493], [1.317, 7.613, 8.49], [7.607, 6.875, 11.221], [0.813, 2.128, 5.759], [8.08, 7.205, 12.745], [2.126, 0.716, 7.651], [10.197, 2.957, 15.259], [9.612, 9.442, 12.829], [6.137, 9.443, 6.038], [9.081, 1.105, 11.277], [1.468, 7.4, 10.074], [5.523, 9.661, 12.61], [1.084, 0.5, 11.805], [6.004, 6.538, 11.166], [5.452, 5.758, 7.16], [7.715, 1.416, 10.438], [3.242, 7.932, 6.369], [4.287, 6.706, 6.554], [4.618, 0.363, 13.163], [4.372, 2.923, 6.563], [5.309, 5.519, 8.767], [2.191, 1.459, 11.055], [7.382, 0.183, 9.486], [0.872, 2.058, 20.77], [9.292, 2.448, 17.092], [2.558, 3.363, 22.582], [4.308, 4.777, 23.068], [4.586, 5.781, 19.0], [9.761, 3.255, 20.433], [4.307, 10.024, 23.081], [6.062, 5.889, 22.787], [5.852, 8.428, 20.455], [9.556, 3.36, 22.586], [0.807, 4.775, 23.068], [2.6, 8.828, 20.428], [9.321, 1.682, 19.146], [2.557, 0.637, 22.785], [9.789, 8.282, 20.452], [4.306, 8.651, 24.553], [0.857, 0.763, 19.133], [7.804, 3.402, 24.54], [7.567, 5.382, 18.8], [10.445, 3.944, 18.586], [9.558, 2.109, 24.169], [2.557, 8.611, 22.598], [4.304, 3.405, 24.538], [0.809, 10.023, 23.081], [7.503, 2.086, 15.706], [6.374, 6.555, 20.149], [9.656, 9.495, 18.879], [0.841, 5.699, 19.031], [8.018, 0.567, 17.135], [7.81, 4.775, 23.071], [0.807, 6.209, 24.598], [6.917, 1.438, 20.152], [4.308, 0.966, 24.598], [6.055, 3.365, 22.584], [6.055, 8.612, 22.598], [0.758, 4.668, 20.899], [4.169, 2.057, 20.591], [0.808, 0.965, 24.599], [0.81, 3.404, 24.538], [2.266, 9.84, 18.77], [2.558, 7.356, 24.177], [4.296, 4.652, 20.93], [7.813, 6.209, 24.601], [9.557, 0.632, 22.79], [6.06, 0.638, 22.787], [9.295, 6.586, 19.276], [7.918, 4.243, 20.682], [6.182, 6.305, 17.661], [1.109, 7.342, 20.253], [9.559, 5.887, 22.783], [9.556, 8.609, 22.596], [4.308, 6.21, 24.597], [5.837, 3.029, 20.548], [7.806, 10.023, 23.083], [6.058, 2.113, 24.168], [0.738, 9.808, 20.944], [2.622, 3.229, 20.348], [5.811, 4.112, 18.891], [3.623, 7.023, 17.228], [2.558, 2.114, 24.167], [4.332, 9.737, 21.014], [2.556, 5.889, 22.782], [9.924, 1.207, 13.879], [2.317, 2.081, 18.695], [7.829, 0.056, 19.192], [7.808, 0.964, 24.603], [9.559, 7.355, 24.177], [0.808, 8.65, 24.553], [6.06, 7.358, 24.179], [1.359, 6.938, 17.352], [7.803, 8.649, 24.554], [4.017, 7.493, 19.899], [2.485, 7.527, 16.933], [7.864, 9.318, 20.869], [8.204, 4.025, 17.516], [7.07, 1.053, 16.272], [0.286, 3.114, 13.123], [3.314, 0.888, 16.893], [6.031, 8.235, 16.337], [6.334, 9.292, 18.694], [7.022, 9.642, 13.198], [3.876, 7.501, 13.154], [5.963, 0.472, 16.179], [0.362, 0.974, 17.153], [4.87, 8.337, 13.45], [10.31, 2.482, 14.071], [2.696, 4.889, 18.934], [2.37, 8.571, 16.221], [5.341, 2.977, 13.299], [2.227, 4.409, 13.826], [3.727, 6.492, 13.837], [10.35, 9.145, 16.492]]}, "structure_after_r2SCAN": {"cell_angstrom": [10.5, 10.5, 30.0], "elements": "O Si O O O O Si O O O Si O O O Si O O Si O Si O Si O O O Si O Si Si O Si Si O O O O Si O O O O O Si O O O O O Si Si Si Si O O O O O O O O Si O O Si Si Si O O Si O Si O O Hf O Hf Hf Hf Hf O Hf O Hf Hf O O Hf O Hf O Hf O Hf O O Hf O O O Hf O Hf O O O O O O O O O O Hf O O O O O O O O O O O Hf Hf Hf O Hf O O Hf O O O O Hf O Hf O Hf O O O C O O C O Sr Sr O O C O O O C O O O Sr O Sr", "tags": "01010000100110100100010101110100001000111101111011010101101111101001001111221122122112121211222211111221222112212122211112221221111212111222212111111111111111111111", "positions_angstrom": [[2.121, 7.28, 5.397], [6.758, 9.292, 9.836], [10.264, 1.556, 8.132], [7.815, 2.858, 9.565], [2.691, 8.242, 7.887], [8.355, 8.876, 6.952], [4.831, 10.38, 6.281], [0.05, 10.174, 6.171], [5.571, 9.477, 10.931], [6.27, 8.581, 8.52], [0.687, 0.964, 6.909], [3.229, 7.848, 12.048], [1.512, 2.425, 9.962], [10.127, 7.461, 5.768], [2.28, 6.616, 11.271], [0.096, 8.623, 8.184], [5.405, 4.219, 6.547], [5.044, 5.461, 10.342], [1.073, 3.748, 7.737], [0.381, 2.865, 8.891], [3.674, 9.359, 5.702], [10.147, 0.394, 12.206], [3.021, 3.514, 5.874], [7.899, 8.304, 10.417], [0.8, 4.905, 5.413], [8.37, 8.638, 13.341], [6.591, 1.609, 11.429], [6.346, 3.143, 11.933], [0.868, 6.426, 5.981], [5.478, 4.002, 10.874], [1.425, 3.586, 6.162], [3.498, 0.993, 8.504], [4.831, 1.484, 5.807], [4.603, 10.494, 7.873], [1.396, 5.908, 12.332], [6.742, 6.724, 6.79], [9.913, 8.779, 6.722], [4.023, 2.496, 8.106], [3.317, 0.682, 10.071], [3.106, 2.28, 12.124], [8.492, 8.432, 14.91], [10.01, 3.861, 9.836], [6.857, 8.356, 7.034], [3.49, 5.719, 10.632], [3.381, 2.18, 14.703], [8.285, 5.678, 10.263], [7.874, 3.795, 11.935], [1.055, 6.288, 7.6], [4.157, 1.918, 13.353], [8.532, 4.086, 10.424], [1.317, 7.613, 8.49], [7.595, 6.874, 11.121], [0.813, 2.128, 5.759], [8.121, 7.171, 12.629], [2.126, 0.716, 7.651], [10.446, 3.088, 14.864], [9.679, 9.421, 12.695], [6.137, 9.443, 6.038], [9.182, 1.075, 11.105], [1.492, 7.363, 10.064], [5.565, 9.7, 12.525], [1.181, 0.414, 11.69], [5.993, 6.551, 11.121], [5.452, 5.758, 7.16], [7.786, 1.425, 10.34], [3.242, 7.932, 6.369], [4.287, 6.706, 6.554], [4.644, 0.387, 13.062], [4.372, 2.923, 6.563], [5.309, 5.519, 8.767], [2.24, 1.468, 11.015], [7.406, 0.201, 9.394], [0.95, 1.894, 20.203], [9.403, 2.338, 16.558], [2.636, 3.165, 21.982], [4.386, 4.58, 22.468], [4.671, 5.602, 18.402], [9.832, 3.086, 19.862], [4.386, 9.827, 22.481], [6.14, 5.692, 22.188], [5.925, 8.26, 19.863], [9.635, 3.162, 21.986], [0.886, 4.577, 22.468], [2.676, 8.65, 19.824], [9.415, 1.518, 18.615], [2.636, 0.44, 22.185], [9.861, 8.113, 19.848], [4.385, 8.453, 23.953], [0.915, 0.602, 18.56], [7.882, 3.204, 23.941], [7.653, 5.221, 18.22], [10.488, 3.787, 17.985], [9.637, 1.911, 23.57], [2.635, 8.413, 21.998], [4.382, 3.208, 23.939], [0.887, 9.825, 22.481], [7.714, 1.924, 14.964], [6.428, 6.383, 19.567], [9.724, 9.339, 18.29], [0.923, 5.519, 18.444], [7.986, 0.643, 16.668], [7.888, 4.577, 22.471], [0.886, 6.011, 23.999], [7.065, 1.282, 19.669], [4.387, 0.768, 23.998], [6.133, 3.167, 21.984], [6.134, 8.415, 21.998], [0.829, 4.502, 20.298], [4.273, 1.87, 19.88], [0.887, 0.767, 24.0], [0.889, 3.206, 23.939], [2.332, 9.67, 18.158], [2.636, 7.158, 23.577], [4.373, 4.46, 20.34], [7.892, 6.011, 24.002], [9.636, 0.434, 22.19], [6.138, 0.44, 22.188], [9.378, 6.427, 18.682], [7.998, 4.093, 20.112], [6.284, 6.143, 17.091], [1.191, 7.18, 19.622], [9.637, 5.69, 22.184], [9.634, 8.411, 21.997], [4.386, 6.012, 23.997], [5.933, 2.858, 19.954], [7.885, 9.825, 22.483], [6.136, 1.915, 23.569], [0.816, 9.629, 20.344], [2.705, 3.052, 19.764], [5.891, 3.939, 18.299], [3.742, 6.713, 16.637], [2.637, 1.916, 23.567], [4.402, 9.559, 20.412], [2.635, 5.692, 22.183], [10.061, 1.245, 13.652], [2.336, 1.944, 18.111], [7.911, -0.084, 18.625], [7.886, 0.766, 24.003], [9.638, 7.158, 23.577], [0.886, 8.453, 23.953], [6.138, 7.16, 23.579], [1.478, 6.682, 16.704], [7.882, 8.452, 23.955], [4.09, 7.337, 19.262], [2.628, 7.252, 16.317], [7.939, 9.13, 20.273], [8.207, 3.828, 16.951], [7.17, 1.031, 15.654], [0.494, 3.045, 12.719], [3.696, 0.76, 16.635], [6.109, 8.081, 15.84], [6.381, 9.192, 18.115], [7.088, 9.639, 13.052], [4.01, 7.463, 13.017], [6.041, 0.491, 15.564], [0.374, 0.815, 16.599], [4.948, 8.357, 13.356], [10.508, 2.505, 13.714], [2.765, 4.704, 18.356], [2.565, 8.298, 15.617], [5.416, 2.977, 13.239], [2.199, 4.446, 13.928], [3.972, 6.397, 13.618], [10.617, 8.985, 15.958]]}, "run_times": ["melt and quench of 2 cells with the learned potential PET-MAD, 64 runs (164 atoms): 3,120 to 6,365 s each on 4 vCPUs (AMD EPYC, Intel Xeon).", "r²SCAN relaxation, 126 runs (164 atoms): 110 to 1,113 s each on 16 vCPUs (AMD EPYC, Intel Xeon).", "HSE06 single point, 4 runs (164 atoms): 417 to 576 s each on 16 vCPUs (AMD EPYC)."]}